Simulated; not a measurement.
{"formula": "HfGeVO6", "space_group": "P4_2nm", "property": "effective masses", "method": {"name": "r²SCAN+U without spin–orbit coupling or phonons, as the bare bands' conductivity masses, averaged over each edge's carriers at 300 K", "program": "The DFT code and BoltzTraP2 26.3.1"}, "notes": ["A carrier's mass is the harmonic mean over directions.", "The distance to the next band is the least at one k-point, among the states within 0.1 eV of the edge.", "The moments are held in their order, which a real crystal may have lost at 300 K. Another order, even of nearly the same energy, can halve or double a heavy mass.", "Values are capped at 50 mₑ. A heavier mass is only rough, and the interpolation's noise can make it far too light.", "These masses can depend strongly on the U, and with the same U two codes differed by a quarter in one of our tests. Real carriers in such a crystal may hop as small polarons, which are left out.", "The remaining notes are on the crystal's structure and ground state.", "r²SCAN+U can choose the wrong magnetic order, or give one to a crystal that really has none.", "A U can give moments to a compound with one d electron that really has none, as it does the metal SrVO₃, and VO₂, whose ions really pair."], "caution": "Some of these results are doubtful; see the notes after them.", "structure": {"cell": {"a": 4.573, "c": 9.066}, "sites": [["Hf", "2a", 0, 0, 0], ["Ge", "2a", 0, 0, 0.3372], ["V", "2a", 0, 0, 0.6683], ["O", "4c", 0.1827, 0.1827, 0.501], ["O", "4c", 0.2044, 0.2044, 0.1824], ["O", "4c", 0.2083, 0.2083, 0.8316]], "relaxed_in": "r²SCAN+U (U = 1 eV on V)", "starting_structure": "a calculated one from the Alexandria database"}, "values": {"electron_mass_mₑ": 12, "electron_masses_by_direction_mₑ": {"in the ab plane": 8.9, "along c": "over 50"}, "electron_density_of_states_mass_mₑ": 14, "effective_density_of_conduction_states_at_300_K_per_cm3": 1.3e+21, "conduction_bottom_at": "M", "distance_to_the_next_conduction_band_of_its_spin_eV": 0.1, "hole_mass_mₑ": 7.3, "hole_masses_by_direction_mₑ": {"in the ab plane": 11, "along c": 4.3}, "hole_density_of_states_mass_mₑ": 12, "effective_density_of_valence_states_at_300_K_per_cm3": 1e+21, "valence_top_at": "R", "distance_to_the_next_valence_band_of_its_spin_eV": 0.32}, "ground_state": {"method": "r²SCAN+U", "program": "dft", "energy_above_hull_meV_per_atom": 75, "magnetic_order": "antiferromagnetic"}, "notes_on_the_results": {"notes": ["Electrons, whose edge lies at M: 8.89 mₑ in the ab plane and 52 along c, with a harmonic mean of 12.3. Their density-of-states mass, with all bands and valleys, is 14.1 mₑ. At the edge's own wavevector, the next band of its spin lies 0.46 eV higher. Among the states within 0.1 eV of the edge, that vertical distance falls to about 0.10 eV.", "HSE06 puts the conduction bottom at R, so the electrons' masses may differ from these.", "HSE06 puts the valence top at Γ, so the holes' masses may differ from these.", "The gap of these bands, 1.65 eV, is well under HSE06's, 3.18, but HSE06 can overstate the gaps of such compounds, so either may be the nearer."], "on_the_method": {"known_error": "We have no test on magnets or on bands as narrow as its electrons' and holes', whose masses depend strongly on the functional and the U, and whose real carriers often hop as small polarons."}}, "run_times": {"this_property": ["r²SCAN+U single point with band energies, 4 runs (18 atoms, 192 k-points, spin-polarised): from 30 s (bands at 64 k-points) to 85 s (bands at 320 k-points) on 16 vCPUs (AMD EPYC), summing to 4.3 min.", "BoltzTraP2, band interpolation and Boltzmann transport (18 atoms, 8 bands, 310 irreducible k-points): 6 s on 4 vCPUs (AMD EPYC).", "Together these used 70 vCPU-minutes."]}}